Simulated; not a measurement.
{"formula": "YCu3Fe4O12", "space_group": "Im-3", "property": "band gap", "method": {"name": "HSE06, without phonons or spin–orbit coupling", "program": "dft", "known_error": "In our tests on 44 magnetic insulators of 3d metals, HSE06 missed the measured gap, mostly an edge of absorption, by 0.7 eV on average, and was usually too wide."}, "notes": ["Whether the gap is direct is judged in the zone of the magnetic cell, which is twice as large as the crystal's primitive cell and folds its bands.", "The remaining notes are on the crystal's structure and ground state.", "The measured crystal that matches it was made under high pressure, and may be only metastable at normal pressure.", "r²SCAN binds monovalent Cu in oxides too weakly against divalent Cu and the metal, by about 0.1 eV for each Cu atom in our test against measurement. So it makes Cu₂O unstable against CuO and Cu, though the real one is stable.", "r²SCAN+U can choose the wrong magnetic order, or give one to a crystal that really has none."], "values": {"band_gap_eV": 2.07, "gap_type": "direct", "least_direct_gap_eV": 2.07, "sizes_of_the_largest_moments_within_atomic_spheres_μB": {"Fe": 3.97}}, "structure": {"cell": {"a": 7.365}, "sites": [["Y", "2a", 0, 0, 0], ["Cu", "6b", 0, 0.5, 0.5], ["Fe", "8c", 0.25, 0.25, 0.25], ["O", "24g", 0, 0.1648, 0.3085]], "relaxed_in": "r²SCAN+U (U = 2.5 eV on Fe)", "starting_structure": "a measured one from the Crystallography Open Database"}, "ground_state": {"method": "r²SCAN+U", "program": "dft", "energy_above_hull_meV_per_atom": 24, "band_gap_eV": 0.97, "magnetic_order": "antiferromagnetic"}, "run_times": {"this_property": ["HSE06 single point with band energies (40 atoms, 3×3×3 k-mesh, bands at 2 k-points, spin-polarised): 4.0 min on 32 vCPUs (AMD EPYC)."]}}